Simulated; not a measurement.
{"formula": "FeCo6", "space_group": "C2/m", "property": "magnetic moments under pressure", "method": {"name": "r²SCAN, from cells of slightly less and more volume with the shape and atoms relaxed, at 0 K", "program": "dft", "known_error": "In our tests of r²SCAN on three strongly magnetic metals, the net moment's fall with pressure was within 12% of the measured one in two of them, but three times too small in YFe₂, and in 29 crystals whose d ln m/d ln V was 1 or more, another meta-GGA found no magnetic order in half, and typically differed by a factor of two in the rest."}, "notes": ["The remaining notes are on the crystal's structure and ground state.", "r²SCAN puts the magnetic metals Cr, Fe and Co too low in energy beside many of their compounds, so one that has been made can seem unstable, most of all where that element is among its competing phases.", "r²SCAN can give a metal moments that are too large, or that the real one lacks, and can choose the wrong order."], "structure": {"cell": {"a": 8.429, "b": 3.969, "c": 4.662, "beta": 95.77}, "sites": [["Fe", "2a", 0, 0, 0], ["Co", "4i", 0.1432, 0, 0.5753], ["Co", "4i", 0.2847, 0, 0.1434], ["Co", "4i", 0.4278, 0, 0.7135]], "relaxed_in": "r²SCAN", "starting_structure": "a calculated one from the Alexandria database"}, "values": {"log_moment_slope_with_log_volume": 0.41, "hydrostatic_bulk_modulus_GPa": 204}, "ground_state": {"method": "r²SCAN", "program": "dft", "energy_above_hull_meV_per_atom": 6, "magnetic_order": "ferromagnetic"}, "notes_on_the_results": {"notes": ["With 2% less and more volume (steps of 0.02 in ln V), and the shape and atoms relaxed, in the same magnetic order, the pressure changes by +4.28 and −3.87 GPa, which is a bulk modulus of 204 GPa. Each 1% of volume changes a by 0.34%, b by 0.35% and c by 0.32%, and the angles too.", "The integral of the spin density's size, which is 2.30 μB per atom, changes by −0.81% when squeezed and by +0.84% when stretched, so d ln m/d ln V is 0.41. The net moment changes by −0.095 and +0.101 μB per formula unit."]}, "run_times": {"this_property": ["r²SCAN relaxation in a fixed cell, 9 runs (7 atoms, 1,200 k-points, spin-polarised): from 25 s (2 steps) to 46 s (3 steps) on 16 vCPUs, summing to 4.8 min."]}}